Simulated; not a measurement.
{"formula": "Ag2NiO2", "space_group": "C2/m", "property": "surface energy and work function", "of": {"face": "(1 1 -2)", "termination": "AgO, with Ni at 0.19 Å beneath it as cut"}, "method": {"name": "r²SCAN on a slab", "program": "dft", "known_error": "In our r²SCAN tests on four faces of Fe and Ni, work functions were 0.25 to 1.0 eV too low, and Fe's mean surface energy matched measurement; other magnets' are untested."}, "notes": ["The slab was started in the crystal's magnetic order, and no other was tried at the face.", "The surface stress is rough: in our test on one face of a metal, it went from 0.8 to 1.9 N/m with the mesh and the thickness.", "The moments are sizes, for each element's outermost atoms, however deep those lie. Each is within a sphere whose radius is about 0.4 of its atom's shortest bond, so a change in that bond at the face changes the value by that alone.", "The cut breaks 18.2 Ag–Ag (2.82 to 2.92 Å), 7.3 Ag–O (2.44 Å) and 7.3 Ni–O (1.99 Å) bonds per nm², for the two new faces together.", "The slab's atoms weren't shaken in DFT, so any distortion that orders the orbitals at the face may have been missed. In our tests with a U on six faces whose ions have a choice of orbitals, shaking lowered two surface energies, by 12 and 23%.", "The slab is bare and stoichiometric. A learned potential (PET-OMat) chose its cut and starting positions, from which r²SCAN relaxed it. A reconstruction may have been missed, and no other thickness was tried.", "The remaining notes are on the crystal's structure and ground state.", "A real form can lie above another if it is made at high pressure or temperature. DFT can also misrank two forms, as r²SCAN puts rutile above anatase, and hcp Co above bcc.", "Without a U, r²SCAN can turn an insulating oxide or halide with moments into a metal.", "r²SCAN can give a metal moments that are too large, or that the real one lacks, and can choose the wrong order."], "caution": "Some of these results are doubtful; see the notes after them.", "structure": {"cell": {"a": 4.991, "b": 2.917, "c": 8.214, "beta": 93.36}, "sites": [["Ag", "4i", 0.1886, 0, 0.6397], ["Ni", "2a", 0, 0, 0], ["O", "4i", 0.3316, 0, 0.1232]], "relaxed_in": "r²SCAN", "starting_structure": "a measured one from the Crystallography Open Database", "slab": {"atoms": 50, "thickness_A": 10.9, "surface_cell": {"a": 5.78, "b": 9.51, "gamma": 87.2}}}, "values": {"surface_energy_J_per_m2": 0.79, "work_function_eV": 4.63, "tensile_surface_stress_averaged_over_directions_N_per_m": 2.5, "outer_atoms_move_out_from_slab_middle_A": {"Ag": 0.07, "O": -0.03}, "moment_within_spheres_of_topmost_atoms_μB": {"Ni": 0.9}, "their_moment_within_spheres_in_the_crystal_μB": {"Ni": 0.88}}, "ground_state": {"method": "r²SCAN", "program": "dft", "energy_above_hull_meV_per_atom": 34, "magnetic_order": "antiferromagnetic", "kind_of_order_is_decided_in_this_method": false}, "notes_on_the_results": {"notes": ["In r²SCAN+U (U = 2.4 eV on Ni) the crystal is a metal. Here it's relaxed and cut without the U, which our slabs keep only for closed shells, or for magnets with a clear gap. The slab's d or f electrons may still have settled in other orbitals than the crystal's, which isn't checked directly.", "The remaining notes are on the crystal's structure and ground state.", "The crystal's relaxation began in space group R-3m with 5 atoms in the primitive cell, and didn't keep that symmetry.", "Another structure of this formula, in space group C2/m too, with much the same sites but 5% larger in volume, lies 25 meV per atom below the crystal.", "The magnetic order is undecided, since the lowest states are too close to rank with confidence.", "The pattern of the opposed spins is in doubt, since the order that was lowest in rougher runs seems to lack a change of structure by which the ground state gained."]}, "run_times": {"this_property": ["The learned potential PET-OMat, first guess at the structure, which DFT may not use (10 atoms): 13 s on 4 vCPUs (AMD EPYC).", "The learned potential PET-OMat, screening and relaxations of candidate slabs, 3 runs (at most 96 atoms): from 32 s (1 face) to 2.3 min (15 faces) on 16 vCPUs (AMD EPYC), summing to 3.7 min.", "r²SCAN relaxation in a fixed cell, 3 runs (spin-polarised, cell with vacuum): from 28 s (20 atoms, 104 k-points, 4 steps) to 4.6 min (50 atoms, 35 k-points, 6 steps) on 16 vCPUs (AMD EPYC), summing to 7.3 min.", "r²SCAN single point, 6 runs (spin-polarised): from 30 s (20 atoms, 209 k-points, cell with vacuum) to 4.4 min (50 atoms, 60 k-points, cell with vacuum) on 16 vCPUs (AMD EPYC), summing to 11 min.", "Together these used 6.0 vCPU-hours.", "These runs were for 3 cuts of its faces together."]}}